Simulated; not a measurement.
{"formula": "Sc2Pd3Cu2", "space_group": "C2/m", "property": "relaxed structure and formation energy", "method": {"name": "r²SCAN", "program": "dft", "known_error": "On alloys and other crystals with few anions or none in our tests, it missed measured formation enthalpies by 0.05 eV per atom and volumes by 1.5% on average. Its competing phases and elements may have used any of our builds. Put on one zero, their energies agreed within 0.13 meV per atom in nine of ten, but about one magnetic run in fifty ended in another state."}, "notes": ["A learned potential took the relaxation's first steps, and DFT finished it. No distortion of lower symmetry was looked for, except any that an order of spins or orbitals brings, so the crystal may be unstable against one.", "The hull is built from a list of measured and predicted phases of these elements, in the same method. Most of those were relaxed by a learned potential and then loosely by DFT, which in a few left the potential's cell as it was.", "In our tests the cohesive energies of 22 transition metals missed by 0.4 eV per atom on average, and a compound carries its elements' errors in proportion.", "The states at the Fermi level are averaged over about 0.1 eV.", "A label such as Pd1 counts that element's sites, in the structure's order.", "The formation energy is relative to hcp Sc (ferromagnetic in r²SCAN, unlike the real metal; the moments lower that metal by about 40 meV per Sc atom), fcc Pd (ferromagnetic in r²SCAN, unlike the real metal; the moments lower that metal by about 10 meV per Pd atom) and fcc Cu.", "Our list of phases has no other structure of this formula, so none was compared."], "structure": {"cell": {"a": 9.005, "b": 3.957, "c": 6.075, "beta": 94.55}, "sites": [["Sc", "4i", 0.4122, 0, 0.2665], ["Pd", "2a", 0, 0, 0], ["Pd", "4i", 0.2908, 0, 0.8296], ["Cu", "4i", 0.1297, 0, 0.4225]], "relaxed_in": "r²SCAN", "before_relaxation": {"source": "a calculated one from the Alexandria database", "space_group": "C2/m", "cell": {"a": 9.075, "b": 4.023, "c": 6.118, "beta": 94.66}, "sites": [["Sc", "4i", 0.412, 0, 0.2653], ["Pd", "2a", 0, 0, 0], ["Pd", "4i", 0.2906, 0, 0.8293], ["Cu", "4i", 0.1296, 0, 0.4229]]}}, "values": {"formation_energy_eV_per_atom": -0.608, "energy_above_hull_meV_per_atom": 72, "cohesive_energy_eV_per_atom": 4.63, "band_gap_eV": 0.0, "states_at_fermi_level_per_eV_per_atom": 0.46, "unenhanced_sommerfeld_coefficient_mJ_per_K2_per_mol_of_atoms": 1.09, "density_g_per_cm3": 8.25, "volume_Å3_per_atom": 15.41, "magnetic_order": "none", "dimensions_of_bonding": 3, "is_polar": false, "nearest_neighbours_Å": {"Cu–Cu": 2.59, "Pd–Cu": 2.64, "Sc–Pd": 2.71}, "neighbours": {"Sc": "6 Pd at 2.71 to 2.79 Å, 5 Cu (3 at 2.78 and 2 at 2.89 Å) and 1 Sc at 3.14 Å [cuboctahedron]", "Pd1": "4 Sc at 2.71 Å, 2 Cu at 2.73 Å and 6 Pd (4 at 2.87 and 2 at 2.89 Å) [cuboctahedron]", "Pd2": "3 Cu (2 at 2.64 and 1 at 2.77 Å), 4 Sc (2 at 2.73, 1 at 2.78 and 1 at 2.79 Å) and 5 Pd (2 at 2.87, 1 at 2.89 and 2 at 3.00 Å) [cuboctahedron]", "Cu": "3 Cu (1 at 2.59 and 2 at 3.03 Å), 4 Pd (2 at 2.64, 1 at 2.73 and 1 at 2.77 Å) and 5 Sc (3 at 2.78 and 2 at 2.89 Å) [cuboctahedron]"}, "lowest_mixture_of_other_formulas": [{"formula": "Sc2Pd5Cu", "space_group": "Pbam", "share_of_atoms": 0.381, "formation_energy_eV_per_atom": -0.832, "structure_is_by_analogy": true}, {"formula": "ScPdCu4", "space_group": "F-43m", "share_of_atoms": 0.357, "formation_energy_eV_per_atom": -0.35, "structure_is_from": "OQMD"}, {"formula": "ScPd", "space_group": "Pm-3m", "share_of_atoms": 0.262, "formation_energy_eV_per_atom": -0.908, "structure_is_from": "the Materials Project"}], "energy_above_that_mixture_meV_per_atom": 72}, "notes_on_the_results": {"notes": ["No lower state came from starting with parallel or opposed spins."]}, "run_times": {"relaxation_and_ground_state": ["The learned potential PET-MAD, first guess at the structure, which DFT may not use (7 atoms): 10 s on 4 vCPUs (AMD EPYC).", "r²SCAN single point, 8 runs (7 atoms): from 7 s (320 k-points, light settings) to 17 s (288 k-points, spin-polarised, light settings) on 4 vCPUs (AMD EPYC), summing to 90 s.", "r²SCAN single point, 5 runs: from 9 s (14 atoms, 144 k-points, spin-polarised, light settings) to 18 s (14 atoms, 192 k-points, spin-polarised, light settings) on 16 vCPUs (AMD EPYC), summing to 61 s.", "r²SCAN relaxation (7 atoms, 360 k-points, 7 steps): 12 s on 16 vCPUs (AMD EPYC).", "r²SCAN single point with band energies (7 atoms, 480 k-points, bands at 546 k-points): 9 s on 16 vCPUs (AMD EPYC).", "Together these used 29 vCPU-minutes."]}}